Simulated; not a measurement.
{"formula": "Na2B2O4(OH)4·6H2O", "space_group": "P-1", "property": "electric field gradients and quadrupole couplings", "method": {"name": "r²SCAN+rVV10", "program": "dft", "known_error": "In our tests on 74 crystals, 83 quadrupole couplings of various elements lay typically 10% from the measured ones, and within 25% four times in five, though small ones can be far off."}, "notes": ["The gradients are for atoms at rest. Vzz is the tensor's principal value of largest size. A coupling is the size of eQVzz/h, for the isotope's tabulated quadrupole moment Q (Stone, IAEA, INDC(NDS)-0833, 2021). A site's number counts its element's sites in the structure's order.", "Our tests had no ²H. Where water or a CH₃, NH₃ or NH₄ group turns, a measured coupling is an average, and can be far smaller.", "The remaining notes are on the crystal's structure and ground state.", "The gap in r²SCAN+rVV10 is typically 20 to 30% too narrow, by our tests."], "caution": "Some of these results are doubtful; see the notes after them.", "structure": {"cell": {"a": 6.579, "b": 6.925, "c": 7.149, "alpha": 70.27, "beta": 79.7, "gamma": 65.02}, "sites": [["Na", "1a", 0, 0, 0], ["Na", "1d", 0.5, 0, 0], ["H", "2i", 0.009, 0.6703, 0.499], ["H", "2i", 0.0945, 0.1797, 0.2587], ["H", "2i", 0.1215, 0.5332, 0.2], ["H", "2i", 0.2453, 0.9262, 0.3313], ["H", "2i", 0.3337, 0.5916, 0.1596], ["H", "2i", 0.3342, 0.1288, 0.6463], ["H", "2i", 0.3187, 0.9005, 0.6795], ["H", "2i", 0.3178, 0.4698, 0.9212], ["B", "2i", 0.3087, 0.5089, 0.6305], ["O", "2i", 0.0642, 0.5975, 0.6321], ["O", "2i", 0.1877, 0.0509, 0.2115], ["O", "2i", 0.2017, 0.6126, 0.0975], ["O", "2i", 0.2844, 0.0163, 0.7429], ["O", "2i", 0.3672, 0.7094, 0.5354], ["O", "2i", 0.3884, 0.3647, 0.4969], ["O", "2i", 0.3962, 0.3866, 0.8241]], "relaxed_in": "r²SCAN+rVV10", "starting_structure": "a measured one from the Crystallography Open Database"}, "values": {"sites": {"Na1": {"Vzz_1e21_V_per_m2": 0.65, "asymmetry": 0.92, "isotope": "23Na", "quadrupole_coupling_size_MHz": 1.64, "highest_NQR_line_MHz": 0.93}, "Na2": {"Vzz_1e21_V_per_m2": -0.86, "asymmetry": 0.94, "isotope": "23Na", "quadrupole_coupling_size_MHz": 2.16, "highest_NQR_line_MHz": 1.23}, "H1": {"Vzz_1e21_V_per_m2": 4.17, "asymmetry": 0.08, "isotope": "2H", "quadrupole_coupling_size_MHz": 0.288, "highest_NQR_line_MHz": 0.222}, "H2": {"Vzz_1e21_V_per_m2": 3.6, "asymmetry": 0.12, "isotope": "2H", "quadrupole_coupling_size_MHz": 0.249, "highest_NQR_line_MHz": 0.194}, "H3": {"Vzz_1e21_V_per_m2": 3.61, "asymmetry": 0.1, "isotope": "2H", "quadrupole_coupling_size_MHz": 0.25, "highest_NQR_line_MHz": 0.193}, "H4": {"Vzz_1e21_V_per_m2": 3.35, "asymmetry": 0.12, "isotope": "2H", "quadrupole_coupling_size_MHz": 0.232, "highest_NQR_line_MHz": 0.181}, "H5": {"Vzz_1e21_V_per_m2": 3.48, "asymmetry": 0.09, "isotope": "2H", "quadrupole_coupling_size_MHz": 0.24, "highest_NQR_line_MHz": 0.185}, "H6": {"Vzz_1e21_V_per_m2": 3.37, "asymmetry": 0.12, "isotope": "2H", "quadrupole_coupling_size_MHz": 0.233, "highest_NQR_line_MHz": 0.182}, "H7": {"Vzz_1e21_V_per_m2": 3.58, "asymmetry": 0.13, "isotope": "2H", "quadrupole_coupling_size_MHz": 0.247, "highest_NQR_line_MHz": 0.193}, "H8": {"Vzz_1e21_V_per_m2": 3.19, "asymmetry": 0.09, "isotope": "2H", "quadrupole_coupling_size_MHz": 0.221, "highest_NQR_line_MHz": 0.17}, "B": {"Vzz_1e21_V_per_m2": -0.56, "asymmetry": 0.19, "Vzz_axis": "towards a neighbouring O", "isotope": "11B", "quadrupole_coupling_size_MHz": 0.554, "highest_NQR_line_MHz": 0.279}, "O1": {"Vzz_1e21_V_per_m2": 12.4, "asymmetry": 0.77, "isotope": "17O", "quadrupole_coupling_size_MHz": 7.69, "highest_NQR_line_MHz": 2.11}, "O2": {"Vzz_1e21_V_per_m2": -13.3, "asymmetry": 0.85, "isotope": "17O", "quadrupole_coupling_size_MHz": 8.21, "highest_NQR_line_MHz": 2.23}, "O3": {"Vzz_1e21_V_per_m2": -12.5, "asymmetry": 0.93, "isotope": "17O", "quadrupole_coupling_size_MHz": 7.75, "highest_NQR_line_MHz": 2.07}, "O4": {"Vzz_1e21_V_per_m2": -13.2, "asymmetry": 0.84, "isotope": "17O", "quadrupole_coupling_size_MHz": 8.16, "highest_NQR_line_MHz": 2.22}, "O5": {"Vzz_1e21_V_per_m2": 28.3, "asymmetry": 0.46, "isotope": "17O", "quadrupole_coupling_size_MHz": 17.5, "highest_NQR_line_MHz": 5.06}, "O6": {"Vzz_1e21_V_per_m2": 29.1, "asymmetry": 0.44, "isotope": "17O", "quadrupole_coupling_size_MHz": 18.0, "highest_NQR_line_MHz": 5.22}, "O7": {"Vzz_1e21_V_per_m2": 10.9, "asymmetry": 0.78, "isotope": "17O", "quadrupole_coupling_size_MHz": 6.75, "highest_NQR_line_MHz": 1.85}}}, "ground_state": {"method": "r²SCAN+rVV10", "program": "dft", "energy_above_hull_meV_per_atom": 40, "magnetic_order": "none"}, "notes_on_the_results": {"notes": ["By Löwdin's projections, B's p orbital along the axis of Vzz holds 0.60 electrons, and the two across it 0.57 each on average. These counts move charge from anions to cations, so they compare only between sites with like neighbours, and to about 0.03 electron. In our tests an imbalance of under 0.2 electron followed the gradient poorly.", "Where the asymmetry is near 1, Vzz's sign and axis say little.", "The remaining notes are on the crystal's structure and ground state.", "Its volume ends 6% smaller than in the measured structure from which it began. The calculation leaves out thermal and zero-point expansion."]}, "run_times": {"this_property": ["r²SCAN+rVV10 single point with electric field gradients (34 atoms, 150 k-points): 14 s on 16 vCPUs (AMD EPYC).", "r²SCAN+rVV10 single point (34 atoms, 150 k-points): 21 s on 16 vCPUs (AMD EPYC).", "Together these used 9.3 vCPU-minutes."]}}